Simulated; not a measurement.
{"formula": "CaWO4", "space_group": "I4_1/a", "property": "core-level binding energy in X-ray photoemission", "of": {"line": "W 4f7/2"}, "method": {"name": "HSE06 without the valence electrons' spin–orbit coupling, with a core electron taken out of one atom in a supercell of 72 atoms, and the valence electrons relaxed (ΔSCF)", "program": "dft", "known_error": "In our tests without moments, this calculation in HSE06 put 15 measured lines of elements past Ti too low by 0.4 to 2.8 eV, so only differences between one element's crystals should be set against measurements."}, "notes": ["The hole leaves the supercell charged. The DFT code adds 0.59 eV for its periodic images, with the electrons' permittivity of 3.6 that it gives in r²SCAN.", "Counted from the valence band's top, an energy tells as much of that top as of the atom's charge, and a spectrum that is counted from the Fermi level would lie higher.", "The energies are the calculation's own, with no measured line to set their scale. In the supercell, the DFT code's search for a lower state of the electrons was off. Satellites, vibrations and surfaces are left out.", "The remaining notes are on the crystal's structure and ground state.", "In a wide-gap oxide of Ti, V, Nb, Ta, Mo or W, the gap in r²SCAN is typically 0 to 15% below the measured edge of absorption, by our tests."], "values": {"binding_energy_from_the_valence_band_top_eV": 32.07, "counted_from": "the valence band's top"}, "structure": {"origin_choice": 2, "cell": {"a": 5.243, "c": 11.341}, "sites": [["Ca", "4a", 0, 0.25, 0.125], ["W", "4b", 0, 0.25, 0.625], ["O", "16f", 0.1535, 0.0087, 0.711]], "relaxed_in": "r²SCAN", "starting_structure": "a calculated one from the Materials Project"}, "ground_state": {"method": "r²SCAN", "program": "dft", "energy_above_hull_meV_per_atom": 0, "magnetic_order": "none"}, "notes_on_the_results": {"notes": ["The same calculation in plain r²SCAN gives 33.13 eV. Part of that difference is the core's own, and alike in all of the element's crystals.", "The remaining notes are on the crystal's structure and ground state.", "The crystal's relaxation began in space group C2/c with 12 atoms in the primitive cell, and ended within 0.03 Å of the higher symmetry of space group I4_1/a.", "An estimate puts this formula's other structure higher. It rests on a stored DFT result in the DFT code's r²SCAN+rVV10, shifted by a fit to the scale of the DFT code's r²SCAN. Only the shift depends on a structure that a learned potential relaxed."]}, "run_times": {"this_property": ["HSE06 single point (12 atoms, 36 k-points): 11 s on 16 vCPUs (AMD EPYC).", "r²SCAN DFPT permittivity and Born charges with their ground state (12 atoms, 60 k-points, 60-point k-mesh for the density and further k-points of its own for the field's response): 8 s on 16 vCPUs (Intel Xeon).", "pydefect, image-charge correction: 2 s on 4 vCPUs (AMD EPYC).", "HSE06 ΔSCF core-level binding energy from a ground state and a spin-polarised core-hole run (72 atoms, 6 k-points): 9.4 min on 32 vCPUs (AMD EPYC).", "r²SCAN single point (12 atoms, 36 k-points): 4 s on 4 vCPUs (AMD EPYC).", "r²SCAN ΔSCF core-level binding energy from a ground state and a spin-polarised core-hole run (72 atoms, 6 k-points): 75 s on 16 vCPUs (AMD EPYC).", "Together these used 5.4 vCPU-hours."]}}